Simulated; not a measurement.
{"formula": "TlPbYCl6", "space_group": "P-31c", "property": "lattice thermal conductivity", "of": {"temperature_K": 300}, "method": {"name": "harmonic phonons by finite displacements in r²SCAN+rVV10", "program": "Our DFT code for the forces and phonopy 4.13 for the interpolation, with our own scripts for the force constants and sums", "known_error": "In our tests of r²SCAN, 11 of 136 crystals with a measured structure had an imaginary mode, and in 7 crystals whose lowest mode was at 20i to 73i cm⁻¹, VASP's lay within 9 cm⁻¹ of it."}, "notes": ["The vibrations are calculated without spin–orbit coupling, which can shift them with such heavy atoms.", "The remaining notes are on the crystal's structure and ground state.", "The gap of a halide in r²SCAN+rVV10 is typically 25 to 35% too narrow, by our tests.", "With spin–orbit coupling a gap in r²SCAN+rVV10 is usually too narrow, so it needn't be nearer the real one than the gap without."], "caution": "Some of these results are doubtful; see the notes after them.", "values": {"conductivity_W_per_m_K": null}, "structure": {"cell": {"a": 7.288, "c": 12.674}, "sites": [["Tl", "2b", 0, 0, 0], ["Pb", "2c", "1/3", "2/3", 0.25], ["Y", "2d", "2/3", "1/3", 0.25], ["Cl", "12i", 0.0252, 0.3822, 0.6303]], "relaxed_in": "r²SCAN+rVV10", "starting_structure": "a calculated one from the Alexandria database"}, "ground_state": {"method": "r²SCAN+rVV10", "program": "our DFT code", "energy_above_hull_meV_per_atom": 56, "magnetic_order": "none"}, "notes_on_the_results": {"notes": ["No conductivity was calculated, since the Boltzmann equation needs every phonon to be real.", "There are imaginary modes at 2 of the 4 wavevectors that were calculated. The lowest calculated mode is 28i cm⁻¹ at Γ. It has 74% of its kinetic energy on Cl and 20% on Tl. Cl moves furthest. So the crystal would distort at 0 K, unless zero-point motion prevents it. Heat can make such a structure stable, which harmonic phonons can't show."]}, "run_times": {"this_property": ["Our DFT code, r²SCAN+rVV10 single point (18 atoms, 24 k-points): 31 s on 4 vCPUs (Intel Xeon).", "Our DFT code, r²SCAN+rVV10 single point, 47 runs: from 11 s to 51 s (both of those: 36 atoms, 12 k-points) on 16 vCPUs, summing to 20 min.", "Our DFT code, r²SCAN DFPT permittivity and Born charges with their ground state (18 atoms, 32 k-points, further k-points of its own for the field's response): 24 s on 16 vCPUs (Intel Xeon).", "phonopy, phonon spectrum and thermal properties from given force constants (18 atoms): 10 s on 4 vCPUs (Intel Xeon).", "phonopy, phonon density of states from given force constants (18 atoms): 4 s on 4 vCPUs (Intel Xeon).", "Together these used 5.4 vCPU-hours."]}}